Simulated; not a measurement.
{"formula": "Ba3ZnPtO6", "space_group": "R-3c", "property": "point defect", "of": {"defect": "Pt on Zn's site"}, "method": {"name": "r²SCAN supercell at one k-point, searched from several starting structures in PBEsol, relaxed in VASP, given its energies by single points in our DFT code, corrected for its size, and set against HSE06's band edges", "program": "VASP 6.6.1 for the supercells' structures, with our DFT code for their energies, our DFT code for the band edges and the permittivity, and pydefect 0.10.1 for the correction", "known_error": "This sort of defect wasn't checked systematically, but donors' levels deeper than 0.1 eV were 0.4 eV from measured ones on average, and anion vacancies' 0.6 eV; formation energies were 0.5 eV off for Schottky and Frenkel pairs, nearly all in halides, and a like calculation of neutral oxygen vacancies was 0.8 eV off. All those tests but the oxygen vacancies' had VASP's energies for the supercells, and not our DFT code's. The cells weren't relaxed again in our DFT code, which would usually change the energies only slightly. A capture's relaxation and emission peak are more sensitive to that."}, "notes": ["Charges from +4 to −2 were calculated, in a supercell of 66 atoms whose images lie 10.1 Å apart. There, at one mean-value k-point, away from Γ, VASP relaxed 22 defect structures with PBEsol, and then, with r²SCAN, the best at each charge that the defect held. A relaxation stops, often at its first step in the second functional, once it is predicted to gain under 4 meV more in the first or 8 meV in the second, and that gain is counted. One that runs out of steps may have up to 50 meV left. The size correction (after Kumagai and Oba) uses a static permittivity of 15.1 to 15.2 by axis.", "Where Pt has a partly filled d or f shell, its levels are less sure, since r²SCAN misplaces such a shell.", "The remaining notes are on the crystal's structure and ground state.", "In our tests on compounds of Rh, Ir, Pd, Pt or Au with oxygen or a halogen, the gap in r²SCAN was typically 30 to 50% narrower than HSE06's, which may itself be too wide.", "With spin–orbit coupling a gap in r²SCAN is usually too narrow, so it needn't be nearer the real one than the gap without."], "caution": "Some of these results are doubtful; see the notes after them.", "structure": {"cell": {"a": 10.118, "c": 11.49}, "sites": [["Ba", "18e", 0.3621, 0, 0.25], ["Zn", "6a", 0, 0, 0.25], ["Pt", "6b", 0, 0, 0], ["O", "36f", 0.0161, 0.1619, 0.3856]], "relaxed_in": "r²SCAN", "starting_structure": "a guess, made by putting other elements into another crystal's structure, and relaxing or resizing it with learned potentials"}, "values": {"host_band_gap_eV": 4.31, "stable_charges": null, "transition_levels": [{"charges": "+2/+1", "above_valence_band_eV": null, "below_conduction_band_eV": null}, {"charges": "+1/0", "above_valence_band_eV": null, "below_conduction_band_eV": null}, {"charges": "0/-2", "above_valence_band_eV": null, "below_conduction_band_eV": null}], "formation_energy_with_fermi_level_at_valence_band_top_eV": {"+2": null, "+1": null, "0": 0.18, "-1": 3.33, "-2": 6.41}, "formation_energy_with_fermi_level_in_mid_gap_eV": 0.18, "growth_for_these_energies": {"favours_the_defect": "most", "chemical_potentials_from_elements_at_0_K_eV": {"Pt": 0.0, "Zn": -1.91}, "in_equilibrium_with": ["solid Ba₂PtO₃ (structure by analogy)", "solid Ba₄Pt₃O₉ from the Materials Project"]}, "opposite_growth": {"chemical_potentials_from_elements_at_0_K_eV": {"Pt": -1.28, "Zn": -2.26}, "in_equilibrium_with": ["O₂ gas at 1000 K and 1 bar", "solid BaZnO₂ from the Materials Project", "solid Ba₂ZnO₃ from the Materials Project"], "adds_to_formation_energy_eV": 0.93}, "unpaired_electrons": {"+2": 0, "+1": 1, "0": 0, "-2": 0}}, "ground_state": {"method": "r²SCAN", "program": "our DFT code", "energy_above_hull_meV_per_atom": 0, "magnetic_order": "none"}, "notes_on_the_results": {"notes": ["Aligned by the mean electrostatic potential, HSE06's valence-band top lies 0.87 eV below r²SCAN's, and its conduction-band bottom 0.49 eV above r²SCAN's, whose gap is 2.94 eV with the supercell's settings. These values leave out spin–orbit coupling, which narrows the ground state's gap by 0.10 eV. Unless it is said below, a deep level stays put while those edges move, so its depth changes by that edge's shift.", "The formation energies and levels are from single points in our DFT code with r²SCAN, at the same k-point, on the structures that VASP relaxed: the perfect cell's and the defect's at charges of +2, +1, 0, −1 and −2. The elements' energies are our DFT code's too, as the chemical potentials are. The structures, the spins, the orbitals that decide which states count and the relaxation that follows a capture are VASP's. So are r²SCAN's own gap and band edges above, and the energy by which the perfect crystal traps a carrier, which therefore compares only roughly with the energies here.", "A charge between 0 and −2 may be stable too.", "At a charge of +2, it has 6 O at 2.11 Å, where Zn had 6 O at 2.21 Å. At a charge of +1, with one unpaired electron, it has 4 O at 2.03 Å, where Zn had 6 O at 2.21 Å (of which 2 O are now 2.93 Å away), and lies 0.6 Å off the site. At a charge of 0, it has 4 O at 2.06 Å, where Zn had 6 O at 2.21 Å (of which 2 O are now 3.05 Å away), and lies 0.8 Å off the site. At a charge of −2, it has 4 O at 2.04 to 2.10 Å, where Zn had 6 O at 2.21 Å (of which 2 O are now 3.09 to 3.18 Å away), and lies 0.9 Å off the site, and 2 O atoms have moved 0.6 to 0.7 Å off their sites.", "This method gives each carrier all of its band edge's move from r²SCAN to HSE06, or none of it, though a carrier may really take a part. Carriers that several atoms near the defect share are given none, which may leave the calculated state too low at a charge of +2 and +1. So the energy at a charge of +2 or +1 turns on that, and isn't settled. That leaves the list of stable charges and the levels (+2/+1) and (+1/0) unsettled.", "These numbers aren't settled, and are only for information. The charges that came out stable are +2, +1, 0 and −2. With the Fermi level at the valence-band top, the formation energy came out at −1.18 eV at a charge of +2 and −0.74 eV at +1. Counted from the valence-band top, the runs put the level (+2/+1) at 0.43 eV and the level (+1/0) at 0.92 eV.", "O₂ is taken as no richer than at 1000 K and 1 bar, and all else is at 0 K. With the Fermi level less than 1.10 eV below the conduction-band bottom its energy is below zero, so it would form until it had pushed the Fermi level back.", "By this method, the last hole at a charge of +2 is bound hardly more deeply, if at all, than one that traps itself in the perfect crystal, which gains 0.35 eV with its self-interaction avoided. So it may belong or pass to the host, and that charge may not be stable. By this method, the last electron at a charge of −2 is bound hardly more deeply, if at all, than one that traps itself in the perfect crystal, which gains 1.22 eV with its self-interaction avoided. So it may belong or pass to the host, and that charge may not be stable. Each charge's spin was chosen at a k-point that splits degenerate levels, and in PBEsol unless another came close there, so a higher one may be the true one. Only the nearest neighbours are listed, so longer bonds may be left out. In such a compound of Pt, HSE06's gap may be too wide as well as too narrow, and the levels' depths err with it. The edges' error also passes into the formation energies of charged states, and of those with a shallow or localised carrier.", "At one or more charges, the potentials at the distant atoms, on which the correction for the supercell's size is aligned, disagree among themselves. So that correction is unusually uncertain there, and the values that it's likeliest to spoil aren't given."]}, "run_times": {"this_property": ["Our DFT code, r²SCAN single point (22 atoms, 32 k-points): 15 s on 4 vCPUs (Intel Xeon).", "Our DFT code, HSE06 single point with band energies (22 atoms, 3×3×3 k-mesh, bands at 1 k-point): 57 s on 16 vCPUs (Intel Xeon).", "Our DFT code, r²SCAN single point with band energies (22 atoms, 54 k-points, bands at 4 k-points): 23 s on 4 vCPUs (Intel Xeon).", "Our DFT code, r²SCAN DFPT Γ-point phonons, permittivity and Born charges with their ground state (22 atoms, 32 k-points, further k-points of its own for the field's response): 36 s on 16 vCPUs (AMD EPYC).", "pydefect, finite-size charge corrections, 25 runs: 2 to 3 s each on 4 vCPUs (AMD EPYC), summing to 64 s.", "Our DFT code, r²SCAN single point, 6 runs (66 atoms, 1 k-point): from 27 s to 2.5 min (spin-polarised, charged cell) on 4 vCPUs (Intel Xeon), summing to 9.4 min.", "Its runs, timed or not, include those on the perfect crystal, and any on an element, but not those behind its hull of competing phases."]}}